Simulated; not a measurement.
{"formula": "CdRhIO6", "space_group": "P-31c", "property": "refractive index and optical absorption", "method": {"name": "r²SCAN by independent particles, moved to HSE06's gap, without excitons, local fields, phonons or spin–orbit coupling", "program": "dft", "known_error": "In our tests on 54 crystals with direct gaps over 1.2 eV, it missed the refractive index measured below the gap by 3% on average, while Abbe numbers were about a quarter too high, and absorption near the edge was often only half the measured."}, "notes": ["If p, d or f levels of I form a band edge, spin–orbit coupling mixes them, which can brighten a weak or forbidden transition, though not one that parity forbids, and can shrink the spread between polarisations.", "The onsets share the error of HSE06's gap. In our tests on 13 compounds of Ru, Rh or Os without moments, to which it gave under 2.3 eV, HSE06's gap was always wider than the measured one, by 0.35 eV on average.", "The remaining notes are on the crystal's structure and ground state.", "The gap of an oxide of Zn, Cd, In or tetravalent Sn in r²SCAN is often half the real one."], "values": {"refractive_index_at_long_wavelengths": 2.24, "electronic_permittivity": 5.03, "refractive_index_at_589_nm": 2.36, "refractive_index_at_589_nm_by_polarisation": {"across c": 2.48, "along c": 2.11}, "birefringence_at_long_wavelengths": 0.287, "birefringence_at_589_nm": 0.372, "abbe_number": null, "onset_of_direct_absorption_at_1_per_μm_eV": 2.92, "onset_above_band_gap_eV": 0.57, "onset_of_direct_absorption_at_10_per_μm_eV": 3.36, "direct_absorption_at_589_nm_per_μm": 0, "efficiency_of_an_ideal_solar_cell_0.5_μm_thick_by_direct_absorption_percent": 5.3}, "structure": {"cell": {"a": 5.179, "c": 9.608}, "sites": [["Cd", "2b", 0, 0, 0], ["Rh", "2c", "1/3", "2/3", 0.25], ["I", "2d", "2/3", "1/3", 0.25], ["O", "12i", 0.015, 0.3704, 0.6396]], "relaxed_in": "r²SCAN", "starting_structure": "a calculated one from the Alexandria database"}, "ground_state": {"method": "r²SCAN", "program": "dft", "energy_above_hull_meV_per_atom": 6, "magnetic_order": "none"}, "notes_on_the_results": {"notes": ["Every transition is moved up by 1.21 eV, which makes the least direct gap 2.61 eV, as in HSE06. The band gap in HSE06 is 2.35 eV, and without phonons nothing is absorbed between the two.", "The transition across r²SCAN's least direct gap, at Γ, is forbidden or nearly so: its Kane energy 2|p|²/m is under 0.01 eV. The first transition at that point whose mean Kane energy is 1 eV or more lies 1.87 eV higher.", "Direct absorption that is under 1 per μm, but can still matter in a thick piece, begins at the least direct gap of 2.61 eV.", "Some polarisation reaches 1 per μm at 2.85 eV, and at 3.30 eV all of them do, a spread of 0.44 eV. By axis, it is first reached at 2.85 eV across c and 3.30 eV along c.", "Up to 10 eV, the mean ε₂, smoothed by 0.1 eV, has peaks of 4.2 at 3.9 eV, 5.4 at 6.7 eV and 5.8 at 7.4 eV.", "The mean index rises by 0.1174 from 656 to 486 nm, for an Abbe number of 11.6, which doesn't count, since the crystal absorbs at or near those wavelengths.", "Sunlight (AM1.5G) offers 8.2 mA/cm² above the band gap of 2.35 eV, of which a film 500 nm thick on a mirror, with no reflection at its front, absorbs 2.8 by direct transitions. With only the radiative loss of a perfect absorber with that gap, a film's efficiency would be 5.3%."]}, "run_times": {"this_property": ["HSE06 single point with band energies (18 atoms, 75 k-points, bands at 5 k-points): 71 s on 16 vCPUs (Intel Xeon).", "r²SCAN single point with independent-particle optics (18 atoms, 75 k-points, 151 bands, k·p interpolation between the k-points): 82 s on 4 vCPUs (Intel Xeon).", "r²SCAN single point with independent-particle optics (18 atoms, 75 k-points, 1 k-point for the optics, 33 empty bands): 21 s on 4 vCPUs (Intel Xeon).", "Together these used 26 vCPU-minutes."]}}